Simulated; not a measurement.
{"formula": "KHgF", "space_group": "P4/nmm", "property": "refractive index and optical absorption", "method": {"name": "r²SCAN+rVV10 by independent particles, moved to HSE06's gap, without excitons, local fields, phonons or spin–orbit coupling", "program": "dft", "known_error": "In our tests on 54 crystals with direct gaps over 1.2 eV, it missed the refractive index measured below the gap by 3% on average, while Abbe numbers were about a quarter too high, and absorption near the edge was often only half the measured."}, "notes": ["If p, d or f levels of Hg form a band edge, spin–orbit coupling mixes them, which can shrink the spread between polarisations.", "The onsets share the error of HSE06's gap. In our tests on 150 semiconductors to which it gave 1 to 4 eV, HSE06 missed the measured gap by 0.3 eV on average, and was up to about 1 eV too narrow in ionic ones.", "The remaining notes are on the crystal's structure and ground state.", "The gap in r²SCAN+rVV10 is typically 20 to 30% too narrow, by our tests.", "With spin–orbit coupling a gap in r²SCAN+rVV10 is usually too narrow, so it needn't be nearer the real one than the gap without."], "caution": "Some of these results are doubtful; see the notes after them.", "values": {"refractive_index_at_long_wavelengths": 2.51, "electronic_permittivity": 6.39, "refractive_index_at_589_nm": 3.06, "refractive_index_at_589_nm_by_polarisation": {"across c": 3.46, "along c": 2.28}, "birefringence_at_long_wavelengths": 0.592, "birefringence_at_589_nm": 1.176, "abbe_number": null, "onset_of_direct_absorption_at_1_per_μm_eV": 1.84, "onset_above_band_gap_eV": 0.31, "onset_of_direct_absorption_at_10_per_μm_eV": 1.86, "direct_absorption_at_589_nm_per_μm": 15, "efficiency_of_an_ideal_solar_cell_0.5_μm_thick_by_direct_absorption_percent": 20.8}, "structure": {"origin_choice": 2, "cell": {"a": 3.655, "c": 10.344}, "sites": [["K", "2c", 0.25, 0.25, 0.132], ["Hg", "2c", 0.25, 0.25, 0.5962], ["F", "2c", 0.25, 0.25, 0.8797]], "relaxed_in": "r²SCAN+rVV10", "starting_structure": "a calculated one from the Alexandria database"}, "ground_state": {"method": "r²SCAN+rVV10", "program": "dft", "energy_above_hull_meV_per_atom": 107, "magnetic_order": "none"}, "notes_on_the_results": {"notes": ["Every transition is moved up by 0.03 eV, which makes the least direct gap 1.84 eV, as in HSE06. The band gap in HSE06 is 1.53 eV, and without phonons nothing is absorbed between the two.", "The transition across r²SCAN+rVV10's least direct gap, at M, is allowed: its Kane energy 2|p|²/m is 8.35 eV, as a mean over polarisations (13 across c and 0.00 along c). Several states lie at each end, and the Kane energy is summed over those at one end.", "Some polarisation reaches 1 per μm at 1.84 eV, and at 2.94 eV all of them do, a spread of 1.11 eV. By axis, it is first reached at 1.84 eV across c and 2.94 eV along c.", "Up to 9 eV, the mean ε₂, smoothed by 0.1 eV, has peaks of 13 at 2.7 eV, 6.0 at 4.2 eV, 1.3 at 6.4 eV and 1.3 at 7.8 eV.", "Light of 589 nm lies above the direct gap, so the index there is the real part of a complex one, which we haven't tested and which can change fast with the wavelength. The mean index doesn't rise from 656 nm to 486, where it is 3.53 and 3.40, so it has no Abbe number.", "The mean indices, the absorption, its onsets and the efficiency are from n and k averaged over the three principal polarisations, whose permittivities are the eigenvalues of the complex tensor. The electronic permittivity is the mean of those eigenvalues in the static limit, and so needn't be the mean index squared. At 589 nm the three polarisations have indices of 2.28, 3.46 and 3.46, and coefficients 4πk/λ of 0.10, 23 and 23 per μm. Where the polarisations differ much, a real film or powder can be far from their mean, depending on its grains' size and orientation.", "Sunlight (AM1.5G) offers 28.0 mA/cm² above the band gap of 1.53 eV, of which a film 500 nm thick on a mirror, with no reflection at its front, absorbs 18.5 by direct transitions. With only the radiative loss of a perfect absorber with that gap, a film's efficiency would be 20.8%. With so indirect a gap a real film also absorbs with a phonon's help, as silicon does, and could be far more efficient.", "Spin–orbit coupling, which is left out, narrows the least direct gap by 0.15 eV, and may move the onsets by as much.", "The remaining notes are on the crystal's structure and ground state.", "The crystal's strongest bonds, judged by their lengths, formed layers before its relaxation, and now form a three-dimensional network."]}, "run_times": {"this_property": ["HSE06 single point with band energies (6 atoms, 128 k-points, bands at 1 k-point): 6 s on 16 vCPUs (AMD EPYC).", "r²SCAN+rVV10 single point with independent-particle optics (6 atoms, 128 k-points, 63 bands, k·p interpolation between the k-points): 35 s on 4 vCPUs (Intel Xeon).", "r²SCAN+rVV10 single point with independent-particle optics (6 atoms, 128 k-points, 1 k-point for the optics, 11 empty bands): 15 s on 4 vCPUs (Intel Xeon).", "Together these used 4.9 vCPU-minutes."]}}